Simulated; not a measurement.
{"formula": "Tl2CS3", "space_group": "C2/c", "property": "lattice thermal conductivity", "of": {"temperature_K": 300}, "method": {"name": "the phonons' Boltzmann equation with three-phonon, four-phonon and isotope scattering, and wave-like tunnelling between branches, on forces from r²SCAN+rVV10", "program": "The DFT code, phono3py 4.13 and FourPhonon 1.3, with our own scripts for the force constants", "known_error": "In our tests near 300 K, some in PBEsol, crystals that were too anharmonic for this method or had imaginary modes came out at 0.3 to 4 times the measured value."}, "notes": ["The crystal is taken as perfectly ordered, and any mixing of its elements on one kind of site, as in a solid solution, would usually lower the conductivity, and greatly if their masses differ widely.", "Wavevectors q are in the reciprocal axes of the conventional cell.", "The vibrations are calculated without spin–orbit coupling, which can shift them with such heavy atoms.", "The remaining notes are on the crystal's structure and ground state.", "The gap in r²SCAN+rVV10 is typically 20 to 30% too narrow, by our tests."], "caution": "Some of these results are doubtful; see the notes after them.", "values": {"conductivity_W_per_m_K": null}, "structure": {"cell": {"a": 11.363, "b": 6.228, "c": 9.117, "beta": 118.25}, "sites": [["Tl", "8f", 0.1614, 0.3239, 0.1299], ["C", "4e", 0, 0.9544, 0.25], ["S", "4e", 0, 0.6782, 0.25], ["S", "8f", 0.1127, 0.0936, 0.4212]], "relaxed_in": "r²SCAN+rVV10", "starting_structure": "a calculated one from the Materials Project"}, "ground_state": {"method": "r²SCAN+rVV10", "program": "dft", "energy_above_hull_meV_per_atom": 90, "magnetic_order": "none"}, "notes_on_the_results": {"notes": ["The conductivity isn't settled, since the calculation gives its phonons a mean width of 15.1% of their frequencies, counting none as over 100%, which is too wide for the method, whose limit is 8%. That width may be the method's error, since the crystal has stiff bonds, with phonons up to 912 cm⁻¹, and where such bonds swing, as in a molecular ion, this method can overstate four-phonon scattering. Without four-phonon scattering, whose calculated rates are unsure once they are so high, the mean width would be 7.3%. The fitted force constants give no imaginary phonon.", "The solution itself came to 0.30 W/(m K), as a mean over directions. That and the figures below may be far off, and count as no values. In our tests, crystals that were too anharmonic mostly came out at 0.4 to 0.9 times their measured conductivities, but CuI at 4 times. The force constants were fitted to the forces in 118 randomly displaced supercells, with Born charges found by perturbation theory with r²SCAN.", "By direction, the solution came to 0.27 W/(m K) along a, 0.26 along b and 0.33 along c, and its principal values are 0.26, 0.27 and 0.35. The lowest lies along b.", "The heat capacity is 1.48 MJ/(m³ K). In displacements as large as classical thermal motion's, the cubic forces are 18% of the harmonic ones. The strongest bonds set that figure, which says little of a loosely held atom. Over all the modes, most of which carry little heat, the phonons' widths are on average 15.1% of their frequencies, and would be 7.3% without four-phonon scattering. Four-phonon collisions make 31% of the scattering of those that carry the heat.", "Half of the heat is carried by phonons below 17 cm⁻¹, and nine tenths below 105, in a spectrum that reaches 912 and whose widest gap runs from 513 to 885. Half is carried by free paths of over 5.7 nm, in modes that hold 0.53% of the heat capacity. Half is carried by phonons that are faster than 1.1 km/s, and half by those that live longer than 5.1 ps. These medians follow whichever modes still carry the heat, so more scattering can raise them.", "By frequency, in steps of 20 cm⁻¹ from zero, the shares of the heat are 59, 18, 8, 1, 4, 3, 3 and 2%, with 3% above 160. By branch, counted from the lowest at each wavevector, the first 6 carry 17, 26, 25, 2, 3 and 3%, and the other 30 together 24%.", "These are the 8 modes with the largest shares of the heat on this mesh of 770 wavevectors, each with its number of equivalent wavevectors, its frequency, speed and lifetime, and their joint share: branch 2 at q = (0, 0, 1/7), ×2, 8 cm⁻¹, 1.4 km/s, 56 ps, 5.1%; branch 3 at q = (0, 0, 1/7), ×2, 15 cm⁻¹, 2.3 km/s, 16 ps, 4.1%; branch 3 at q = (0, 1/11, 0), ×2, 9 cm⁻¹, 1.9 km/s, 27 ps, 3.6%; branch 3 at q = (1/5, 0, −1/7), ×2, 16 cm⁻¹, 2.4 km/s, 8.4 ps, 2.4%; branch 2 at q = (0, 1/11, 1/7), ×4, 10 cm⁻¹, 1.5 km/s, 13 ps, 2.4%; branch 3 at q = (0, 1/11, 1/7), ×4, 16 cm⁻¹, 2.0 km/s, 7.0 ps, 2.2%; branch 2 at q = (1/5, 1/11, −1/7), ×4, 10 cm⁻¹, 1.2 km/s, 18 ps, 2.2%; branch 3 at q = (1/5, 1/11, −1/7), ×4, 19 cm⁻¹, 2.1 km/s, 5.4 ps, 1.9%. The modes nearest Γ also stand for the longer waves that the mesh misses, so their shares, and those of the lowest frequencies, depend on the mesh. The four-phonon rates are sampled at random, so the lifetime and share of a mode that is scattered mostly that way can be far off.", "It would be 31% higher without four-phonon scattering, 2% higher with one isotope of each element, and the same by relaxation times. Tunnelling between modes gives 49% of it, or 0.15 W/(m K), which is left out of the shares of the heat above. Our own correction for the longest sound waves, which phono3py's mesh samples poorly, gives 8% of the conductivity. In grains of 100 nm, whose walls scatter every phonon, it is 0.28 W/(m K), or 93% as much. That includes 0.15 W/(m K) of tunnelling, which was calculated again with the walls' scattering added to the modes' widths. Of the heat in those grains, tunnelling aside, half is carried below 19 cm⁻¹ and nine tenths below 115, and the lowest three branches carry 64%. With tunnelling, the conductivity within such a grain is 0.26 W/(m K) along a, 0.25 along b and 0.31 along c. Tunnelling isn't calculated again for the mean values without four-phonon scattering and with one isotope of each element, but is held at 0.15 W/(m K).", "By the fitted force constants, the lowest optical mode at Γ is 31 cm⁻¹, moving the atoms mostly along a, with 96% of its kinetic energy on Tl; and the lowest mode of the waves that double the cell, at q = (0, 0, 1/2), is 18 cm⁻¹, with 89% of its kinetic energy on Tl. Under 40 cm⁻¹ the fit can be off by tens of cm⁻¹, and can hide a weak instability. A mode can be low because its atoms are heavy, so these shares needn't show which atom is held most loosely.", "At 300 K its phonons are strongly damped. Heat then also shifts their frequencies, which is left out, and can change the value by a third or more. The widths and the four-phonon share may be too high, and the conductivity too low, since the crystal has stiff bonds, with phonons up to 912 cm⁻¹, and where such bonds swing, as in a molecular ion, this method can overstate four-phonon scattering.", "A separate calculation of its harmonic spectrum, by frozen waves, found no imaginary mode at its own wavevectors.", "The remaining notes are on the crystal's structure and ground state.", "The crystal's relaxation moved far from the starting structure."]}, "run_times": {"this_property": ["Drawing of randomly displaced supercells: 1 s on 4 vCPUs (Intel Xeon).", "r²SCAN+rVV10 single point, 122 runs: from 5 s (36 atoms, 2×2×2 k-mesh) to 20 s (60 atoms, 2×2×2 k-mesh) on 16 vCPUs, summing to 22 min.", "r²SCAN DFPT permittivity and Born charges with their ground state (12 atoms, 60 k-points, further k-points of its own for the field's response): 20 s on 16 vCPUs (AMD EPYC).", "phono3py and FourPhonon, phonon Boltzmann transport with three-phonon scattering and randomly sampled four-phonon processes, after a fit of force constants to given forces (12 atoms, 770 three-phonon q-points): 9.0 min on 16 vCPUs (AMD EPYC).", "Together these used 8.4 vCPU-hours."]}}